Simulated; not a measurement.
{"property": "core-level binding energies and their shifts (XPS)", "surface": "α-cristobalite SiO₂(101) with 4.9 OCH₃ per nm²", "species": "SiMe3(NMe2) ((dimethylamino)trimethylsilane), after a reaction on the surface. It is split into C3H9Si (bonded to the surface's O) and C3H9N (with CH3 from the slab, with no bond to the surface). Within the adsorbate 1 Si–N bond opened. Within the slab 1 C–O bond opened.", "structure_from": "r²SCAN+rVV10 in our DFT code relaxed it, after a search with a learned potential. That search was for the whole adsorbate and met this product on the way, so other products may lie lower, and the barrier to it wasn't calculated. In that functional it lies at -1.70 eV from the clean slab and the free adsorbate.", "series": ["Core levels of the products of the adsorption of SiMe3(NMe2) on α-cristobalite SiO₂(101), changing how the surface is ended"], "slab": "The slab was cut from the bulk crystal, with two sheets of tetrahedra. Its lowest layers are held at the bulk's places, and their cut bonds are capped with H. Its top was annealed with the learned potential PET-MAD-S 1.6, and r²SCAN+rVV10 then chose among several forms. Here its cell has 64 O, 33 Si, 47 H, 13 C and N in all, on 1.63 nm², which makes 0.61 of the added species per nm².", "definition": "A binding energy is the energy that takes one electron out of that atom's core shell, with the other electrons relaxed and the nuclei held, as in the main line of an X-ray photoelectron spectrum (XPS). It counts from the clean face's vacuum level, with the substrate's own lines held where they are on the clean face, as spectra are aligned in practice. A measured spectrum counts from the sample's Fermi level, and so lies several eV lower, so it's the distances between the lines here, the substrate's included, that compare with one. A shift is this line less the other, so that a positive one is a higher binding energy. Its initial-state part is the change in the depth of the shell's Kohn–Sham level without a hole, and its final-state part is the rest, which is negative where the hole is better screened. Satellites, multiplets and vibrations are left out.", "method": "Plane-wave PAW DFT in VASP 6.6.1, in r²SCAN, HSE06 and PBEsol, all on that one structure, with a cutoff of 450 eV, real-space projectors, Gaussian smearing of 0.05 eV, the Γ point, and the Coulomb kernel cut off across the vacuum. The PAW files are O, Si_GW, H, C and N_GW. Each energy is the difference of two self-consistent total energies, with and without the hole (ΔSCF). The hole is spherical and has no spin, and the rest of the core is frozen. The runs have no spin. The electron leaves the slab. Our own classical correction turns the thin slab, with a hole in every cell, into a thick solid with one hole. It treats the hole as a charge in a layered dielectric (after Komsa and Pasquarello, Phys. Rev. Lett. 110, 095505, 2013), whose permittivity is the slab's own answer to a field in r²SCAN. With a hole the bands' fillings are held, with few or no empty bands, so VASP's warnings of too few bands and of their order are expected. The energy is minimised until a step gains under 3 meV, or for at most 16 steps (twice, if those still gain over 30), in PBEsol from the ground state's orbitals, and then in each other functional from the last one's. That aims at the state which grows out of the ground state, though where the hole pulls an empty level down, electrons can drift into it. Charges are Bader's, from critic2, and count the hole's own. They're only a rough guide to a shift, since a hole makes its atom's basin swell, and the border between two atoms of one element moves easily. So a species' gain of Bader electrons overstates what the hole draws from the slab, most of all where its atom is bonded to the surface. A bond here is a distance within about 0.4 Å of the sum of two covalent radii. For H that is 0.3 Å, so a line's fragment may be named without an H that bridges to the surface.", "scale": "The calculation gives only differences, so each functional is made to match one measured line of each element, which no shift depends on: Si 2p3/2 at 107.1 eV in SiH4 gas (our estimate from the 107.3 eV that Ozaki et al., 2016 give for Si 2p, which we take for the doublet's centre); N 1s at 405.52 eV in NH3 gas (as given by Jana and Herbert, 2023); C 1s at 290.84 eV in CH4 gas (as given by Wang and Chong, 2025); O 1s at 539.9 eV in H2O gas (as given by Ozaki et al., 2016).", "known_errors": "Our lab check was on OH, water and small molecules on oxides, half of them on TiO₂. r²SCAN missed 14 measured shifts between two lines of one element in one sample by 0.30 eV on average, or 11% of their mean size (HSE06 by 0.31 eV and PBEsol by 0.29 eV), and by 1.1 at most, and had the right sign in 14 of the 14 of 0.2 eV or more. It missed 4 distances between lines of unlike elements by 0.34 eV on average, or 0.16% (HSE06 by 0.26 eV and PBEsol by 0.53 eV), and by 0.5 at most. That met our own marks. It had no case like this one, with such a species on this sort of substrate, so these values' errors may be larger. On the molecules by which we chose the PAW files, r²SCAN's shifts differed on average from those of all-electron PySCF, whose whole core relaxes, by 0.18 eV for Si (7%; 6 molecules; 0.11 eV in the final-state part alone), 0.04 eV for N (1%; 8 molecules; 0.02 eV in the final-state part alone), 0.05 eV for C (1%; 10 molecules; 0.03 eV in the final-state part alone) and 0.03 eV for O (2%; 8 molecules; 0.05 eV in the final-state part alone). In tests on a few insulators and semiconductors, a line moved by 0.03 eV on average and 0.16 at most with the holes twice as far apart, at the same coverage (21 holes, in PBEsol); by 0.03 eV on average and 0.10 at most with a thicker slab (9 holes, in PBEsol); by 0.01 eV on average and 0.08 at most with a finer k-mesh (15 holes, in PBEsol); by 0.03 eV on average and 0.13 at most with a cutoff of 600 eV and exact projectors (9 holes, in r²SCAN). Between our thin slabs of one compound, the distance of the substrate's own lines from each other varies by up to about 0.4 eV (0.7 in SrTiO₃). No shift of a surface species from a free molecule was checked against measurements, and such a one also has the error of the face's vacuum level. The lines are for this coverage, and include the field of the species in the other cells. In three PBEsol tests outside metals, a quarter of the coverage moved a line by 0.14 to 0.37 eV, or 14 to 27% of the species' change to the vacuum level. A line also depends on its structure: bonds 0.02 Å shorter moved one molecule's Hf 4f by 0.22 eV.", "substrate": {"about": "Its own lines are of a hole on one atom near the clean slab's middle, which is only 5 Å under its outermost atoms, moved by their initial-state shifts to the mean of that element's atoms there.", "binding_energy_eV": {"Si 2p3/2": {"r²SCAN": 107.61, "HSE06": 107.63, "PBEsol": 107.39}, "O 1s": {"r²SCAN": 536.85, "HSE06": 536.8, "PBEsol": 536.86}}, "electronic_permittivity_in_the_slab's_middle_in_r²SCAN": 2.2, "change_of_the_vacuum_level_from_the_clean_face's_in_r²SCAN_eV": 0.02}, "lines": [{"line": "Si 2p3/2", "atom": "Si1", "which_is": "Si in C3H9Si, bonded to 3 C, and to O of the surface", "atoms_like_it_with_itself": 1, "bond_lengths_ang": {"C": [1.85, 1.86, 1.87], "surface O": [1.66]}, "height_over_the_clean_face's_outermost_heavy_atom_ang": 0.7, "binding_energy_eV": {"r²SCAN": 105.54, "HSE06": 105.55, "PBEsol": 105.49}, "shifts": [{"from": "the substrate's own line", "eV": {"r²SCAN": -2.07, "HSE06": -2.07, "PBEsol": -1.9}, "initial-state_part_in_r²SCAN_eV": -1.73, "final-state_part_in_r²SCAN_eV": -0.34}, {"from": "free SiMe3(NMe2)'s Si bonded to N and 3 C", "eV": {"r²SCAN": -0.32, "HSE06": -0.32, "PBEsol": -0.36}, "initial-state_part_in_r²SCAN_eV": 0.21, "final-state_part_in_r²SCAN_eV": -0.53}], "in_r²SCAN": {"bader_charge_without_and_with_the_hole_e": [2.91, 2.22], "species'_gain_of_bader_electrons_with_the_hole": 0.21, "correction_for_the_hole's_images_already_included_eV": 2.2}}, {"line": "N 1s", "atom": "N2", "which_is": "N in C2H6N, bonded to 2 C, and to C of the surface", "atoms_like_it_with_itself": 1, "bond_lengths_ang": {"C": [1.45, 1.45], "surface C": [1.45]}, "height_over_the_clean_face's_outermost_heavy_atom_ang": 2.1, "binding_energy_eV": {"r²SCAN": 403.89, "HSE06": 403.93, "PBEsol": 404.02}, "shifts": [{"from": "free SiMe3(NMe2)'s N bonded to 2 C and Si", "eV": {"r²SCAN": 0.16, "HSE06": 0.16, "PBEsol": 0.14}, "initial-state_part_in_r²SCAN_eV": 0.52, "final-state_part_in_r²SCAN_eV": -0.36}], "in_r²SCAN": {"bader_charge_without_and_with_the_hole_e": [-1.14, -1.14], "species'_gain_of_bader_electrons_with_the_hole": 0.36, "correction_for_the_hole's_images_already_included_eV": 2.35}}, {"line": "C 1s", "atom": "C3", "which_is": "C in C3H9Si, bonded to 3 H and Si", "atoms_like_it_with_itself": 3, "bond_lengths_ang": {"H": [1.09, 1.09, 1.09], "Si": [1.86]}, "height_over_the_clean_face's_outermost_heavy_atom_ang": 0.5, "binding_energy_eV": {"r²SCAN": 288.68, "HSE06": 288.7, "PBEsol": 288.71}, "shifts": [{"from": "free SiMe3(NMe2)'s C bonded to 3 H and Si", "eV": {"r²SCAN": -0.99, "HSE06": -0.99, "PBEsol": -1.03}, "initial-state_part_in_r²SCAN_eV": -0.24, "final-state_part_in_r²SCAN_eV": -0.75}], "in_r²SCAN": {"bader_charge_without_and_with_the_hole_e": [-0.66, -1.4], "species'_gain_of_bader_electrons_with_the_hole": 0.08, "range_of_the_like_atoms'_initial-state_shifts_from_this_one_eV": [-0.1, 0.16], "correction_for_the_hole's_images_already_included_eV": 2.18}}, {"line": "C 1s", "atom": "C4", "which_is": "C in C2H6N, bonded to 3 H and N", "atoms_like_it_with_itself": 2, "bond_lengths_ang": {"H": [1.09, 1.09, 1.11], "N": [1.45]}, "height_over_the_clean_face's_outermost_heavy_atom_ang": 1.3, "binding_energy_eV": {"r²SCAN": 290.14, "HSE06": 290.16, "PBEsol": 290.11}, "shifts": [{"from": "free SiMe3(NMe2)'s C bonded to 3 H and N", "eV": {"r²SCAN": -1.02, "HSE06": -1.01, "PBEsol": -1.03}, "initial-state_part_in_r²SCAN_eV": -0.28, "final-state_part_in_r²SCAN_eV": -0.74}], "in_r²SCAN": {"bader_charge_without_and_with_the_hole_e": [0.37, -0.78], "species'_gain_of_bader_electrons_with_the_hole": 0.17, "range_of_the_like_atoms'_initial-state_shifts_from_this_one_eV": [0.0, 0.16], "correction_for_the_hole's_images_already_included_eV": 2.28}}, {"line": "O 1s", "atom": "O5", "which_is": "surface O bonded to Si, and to Si of the species", "atoms_like_it_with_itself": 1, "bond_lengths_ang": {"Si": [1.6], "species Si": [1.66]}, "height_over_the_clean_face's_outermost_heavy_atom_ang": -0.8, "binding_energy_eV": {"r²SCAN": 536.47, "HSE06": 536.41, "PBEsol": 536.49}, "shifts": [{"from": "the substrate's own line", "eV": {"r²SCAN": -0.38, "HSE06": -0.39, "PBEsol": -0.37}, "initial-state_part_in_r²SCAN_eV": -0.36, "final-state_part_in_r²SCAN_eV": -0.02}], "in_r²SCAN": {"bader_charge_without_and_with_the_hole_e": [-1.63, -0.91], "correction_for_the_hole's_images_already_included_eV": 2.11}}, {"line": "C 1s", "atom": "C6", "which_is": "surface C bonded to 3 H, and to N of the species", "atoms_like_it_with_itself": 1, "bond_lengths_ang": {"H": [1.09, 1.09, 1.11], "species N": [1.45]}, "height_over_the_clean_face's_outermost_heavy_atom_ang": 2.1, "binding_energy_eV": {"r²SCAN": 290.34, "HSE06": 290.36, "PBEsol": 290.31}, "in_r²SCAN": {"bader_charge_without_and_with_the_hole_e": [0.53, -0.75], "correction_for_the_hole's_images_already_included_eV": 2.34}}], "agreement_of_the_functionals": {"shifts_whose_sign_they_agree_on": 6, "shifts_whose_sign_they_disagree_on": 0, "their_mean_span": "0.05 eV, or 7% of the shifts' mean size"}, "clean_face's_top_atoms'_binding_energies_in_r²SCAN_eV": ["C bonded to 3 H and O, 0.0 Å deep: 291.12", "O bonded to C and Si, 0.8 Å deep: 537.05", "Si bonded to 4 O, 2.3 Å deep: 107.43", "O bonded to 2 Si, 2.3 Å deep: 537.03", "O bonded to C and Si, 1.3 Å deep: 537.11", "Si bonded to 4 O, 2.8 Å deep: 107.46", "O bonded to 2 Si, 2.7 Å deep: 536.99", "Si bonded to 4 O, 3.3 Å deep: 107.61"], "structure": {"about": "In Å, with z along the outward normal. The atoms with lines are numbered, and the rest of the species and the slab's nearest atoms follow.", "cell_ang": [[12.857, 0.0, 0.0], [-2.052, 12.692, 0.0], [0.0, 0.0, 24.0]], "atoms": ["Si1 0.00 0.00 0.00", "N2 -4.56 -3.49 1.39", "C3 1.76 0.59 -0.18", "C4 -3.59 -4.29 0.67", "O5 -0.79 0.05 -1.46", "C6 -5.84 -4.18 1.47", "C 0.00 -1.76 0.58", "H -1.02 -2.17 0.57", "H 0.61 -2.37 -0.09", "H 0.40 -1.85 1.59", "C -0.96 1.09 1.18", "H -0.97 2.13 0.84", "H -0.52 1.07 2.18", "H -2.00 0.75 1.25", "H 2.30 0.44 0.76", "H 1.82 1.65 -0.45", "H 2.27 0.02 -0.96", "C -4.08 -3.15 2.71", "H -3.94 -4.47 -0.35", "H -3.40 -5.26 1.16", "H -2.64 -3.75 0.61", "H -4.80 -2.52 3.22", "H -3.14 -2.60 2.63", "H -3.89 -4.04 3.34", "H -6.18 -4.44 0.46", "H -6.58 -3.52 1.93", "H -5.78 -5.11 2.06", "Si -0.63 0.64 -2.94", "H -0.39 -4.46 0.13", "H -4.39 -6.76 -0.87", "H -3.54 -1.82 -0.65", "H 4.63 0.87 -0.58", "H -2.70 3.16 -0.70", "O 0.64 1.65 -2.92", "O -1.97 1.44 -3.36", "O -0.65 -3.95 -1.83", "O -0.43 -0.53 -4.04", "O 2.82 -3.11 -1.45", "O -4.75 -4.78 -2.90", "H -5.29 -2.04 -0.86", "H -3.47 1.58 -0.99", "H 2.22 4.43 -0.90", "C -0.38 -4.95 -0.84", "H -4.00 2.60 0.38", "H -1.14 -5.74 -0.86", "H 0.46 4.22 -0.67", "O 1.79 -1.69 -3.35", "H -5.68 -7.06 0.31"]}, "run_times": ["the ground state of a slab in VASP, in PBEsol and then r²SCAN and then HSE06, with its answer to a field (158 atoms): 1,852 s on 16 vCPUs (Intel Xeon).", "a core hole of a slab in VASP, in PBEsol and then r²SCAN and then HSE06, 6 runs (158 atoms): 712 to 1,182 s each on 16 vCPUs (AMD EPYC, Intel Xeon)."]}